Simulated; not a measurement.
{"formula": "ScAlN2", "space_group": "Pmc2_1", "property": "point defect", "of": {"defect": "Nd on Sc's site"}, "method": {"name": "HSE06 supercell at one k-point, with the atoms held where r²SCAN left them after a search in PBEsol, and corrected for its size, with the 4f electrons of Nd held in the core, as many as Nd³⁺ has", "program": "VASP 6.6.1, with our DFT code for the band gap and the permittivities, and pydefect 0.10.1 for the correction", "known_error": "This sort of defect wasn't checked systematically, but donors' levels deeper than 0.1 eV were 0.3 eV from measured ones on average, and anion vacancies' 0.5 eV; any level at which the 4f shell of Nd gains or loses an electron is missing, and so is any charge that needs one; it binds localised holes less deeply than our study in r²SCAN, by up to 2 eV in the widest gaps."}, "notes": ["Charges from +2 to −2 were calculated, in a supercell of 64 atoms whose images lie 9.9 Å apart. There, at one mean-value k-point, away from Γ, VASP relaxed 14 defect structures with PBEsol, and then, with r²SCAN, the best at each charge that the defect held. A relaxation stops, often at its first step in the second functional, once it is predicted to gain under 4 meV more in the first or 8 meV in the second, and that gain is counted. One that runs out of steps may have up to 50 meV left. The size correction (after Kumagai and Oba) uses a static permittivity of 9.8 to 15.4 by axis.", "An electron that might trap itself beside it wasn't sought.", "The remaining notes are on the crystal's structure and ground state.", "The gap in r²SCAN is typically 20 to 30% too narrow, by our tests."], "caution": "Some of these results are doubtful; see the notes after them.", "values": {"stable_charges": null, "transition_levels": null}, "structure": {"cell": {"a": 3.323, "b": 5.904, "c": 4.952}, "sites": [["Sc", "2a", 0, 0.1755, 0], ["Al", "2b", 0.5, 0.3403, 0.4814], ["N", "2a", 0, 0.1831, 0.5643], ["N", "2b", 0.5, 0.3594, 0.1015]], "relaxed_in": "r²SCAN", "starting_structure": "an ordered model of a disordered alloy, made by putting other elements into a structure from the Materials Project or the Crystallography Open Database and relaxing it with the learned potential PET-OMat"}, "ground_state": {"method": "r²SCAN", "program": "our DFT code", "energy_above_hull_meV_per_atom": 197, "magnetic_order": "none"}, "notes_on_the_results": {"notes": ["VASP then ran HSE06 on two of the defect's structures and on the perfect cell, with the atoms held. Those are the states that were stable in r²SCAN or might become so, and the hybrid hasn't tested any other charge. The valence-band top is the perfect cell's highest level, moved by r²SCAN's step from its k-point to the true top, and the gap of 4.2 eV is HSE06's by our DFT code.", "Its levels in HSE06 aren't settled, since the study in r²SCAN, with self-interaction taken out, traps a hole on it, and the hybrid binds it less than that study does, and by under 0.6 eV if at all, on a structure from that study.", "Counting from the valence-band top, the study from r²SCAN's energies, in the same gap, has (+1/0) at 0.34 eV. That study's energy at a charge of +1 isn't plain r²SCAN's, whose self-interaction tends to spread a carrier. The trapped hole's energy is taken from its orbital, as calculated in the same structure without that carrier.", "These further numbers aren't settled. By HSE06's own states, at +1 and 0, (+1/0) lies 0.27 eV above the valence-band top.", "The remaining notes are on the crystal's structure and ground state.", "Another structure of this formula, one from the Materials Project in space group Pna2_1, lies 20 meV per atom below the crystal."]}, "run_times": {"this_property": ["Our DFT code, r²SCAN single point (8 atoms, 90 k-points): 6 s on 4 vCPUs (Intel Xeon).", "Our DFT code, HSE06 single point with band energies (8 atoms, 64 k-points, bands at 2 k-points): 16 s on 16 vCPUs (AMD EPYC).", "Our DFT code, r²SCAN single point with band energies (8 atoms, 250 k-points, bands at 4 k-points): 10 s on 4 vCPUs (Intel Xeon).", "Our DFT code, r²SCAN DFPT Γ-point phonons, permittivity and Born charges with their ground state (8 atoms, 90 k-points, further k-points of its own for the field's response): 10 s on 16 vCPUs (AMD EPYC).", "pydefect, finite-size charge corrections, 22 runs: 2 to 4 s each on 4 vCPUs, summing to 55 s.", "Its runs, timed or not, include those on the perfect crystal, and the semilocal search for the defect's structures."]}}